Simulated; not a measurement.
{"formula": "HoNiB4", "space_group": "I4/mmm", "property": "orbital make-up of the electronic states", "method": {"name": "r²SCAN, with Löwdin's projections of the states", "program": "our DFT code", "known_error": "In our tests on 61 crystals, our DFT code and VASP agreed within 0.05 eV on a centre and 1 point on a share nine times in ten, but another choice of orbitals often changes a share by 10 to 60% of itself, and typically moves a centre by 0.1 eV, or by 0.3 for an early metal's d and 0.7 for a metal's p."}, "notes": ["Our DFT code projects the states on free atoms' orbitals, made orthogonal by Löwdin's method, and our own script averages over energy, so counts and shares are approximate.", "A shell's centre is the mean energy of the middle 80% of its filled states, over all its element's atoms, and its marks are the means around their 10% and 90% points. Its count includes its share of the bonds, so a formally empty shell has one too.", "Energies are from the Fermi level, and states are counted down to −12 eV, or −17 for Ho 5d and B 2p. A shell may have gaps between its marks, so its centre is a mean and needn't be a level. Weight in a distant band can pull a mark far out, and the centre too.", "Densities of states are of both spins, and are converged to about 5%, except beside narrow peaks and in dips. Those at the Fermi level are averaged over about 0.1 eV, so beside a steep edge they take in its tail.", "The rest of the states lies in shells that aren't named, such as most elements' outer s, or in no orbital, as between the atoms. Most metals' empty p shells aren't projected on, so their neighbours' counts and shares take in part of that weight.", "The d shell of Ho is wide enough to take in part of the neighbours' states, so its weight in the filled states and at the Fermi level can be too high.", "The remaining notes are on the crystal's structure and ground state.", "Ho is calculated as trivalent, with its 4f electrons held in the core, so their moment and levels are left out. Its PAW file is pslibrary's, regenerated with an added f projector that was set by agreement with VASP."], "structure": {"cell": {"a": 7.482, "c": 8.476}, "sites": [["Ho", "4d", 0, 0.5, 0.25], ["Ho", "4e", 0, 0, 0.2961], ["Ni", "8i", 0.2276, 0, 0], ["B", "16l", 0.2238, 0.3883, 0], ["B", "16m", 0.2327, 0.2327, 0.1526]], "relaxed_in": "r²SCAN", "starting_structure": "a calculated one from the Materials Project"}, "values": {"filled_shells": {"Ho 5d": {"electrons_per_atom": 1.9, "centre_eV": -4.15, "lower_mark_eV": -9.7, "upper_mark_eV": -0.8}, "Ni 3d": {"electrons_per_atom": 8.7, "centre_eV": -2.81, "lower_mark_eV": -4.6, "upper_mark_eV": -1.4}, "B 2p": {"electrons_per_atom": 2.6, "centre_eV": -5.01, "lower_mark_eV": -10.3, "upper_mark_eV": -1.6}}, "states_at_the_fermi_level_per_eV_per_atom": 0.28, "mean_states_per_eV_per_atom_in_ranges_from_the_fermi_level": {"−1.5 to 0 eV": 0.25, "−0.3 to 0 eV": 0.19, "0 to 0.3 eV": 0.34, "0 to 1.5 eV": 0.23}, "shares_at_the_fermi_level_percent": {"Ni 3d": 38, "B 2p": 33, "Ho 5d": 25, "the rest": 5}, "states_at_the_fermi_level_per_eV_per_atom_of_its_element": {"Ho 5d": 0.41, "Ni 3d": 0.62, "B 2p": 0.13}}, "ground_state": {"method": "r²SCAN", "program": "our DFT code", "energy_above_hull_meV_per_atom": 0, "magnetic_order_without_4f_moments": "none"}, "notes_on_the_results": {"notes": ["Within 1.5 eV of the Fermi level the density of states, per eV and atom and averaged over about 0.1 eV, is highest (0.42) at the lower end of that range. Within 1.5 eV of the Fermi level it is lowest (0.12) at −0.45 eV."]}, "run_times": {"this_property": ["Our DFT code, r²SCAN single point with density of states (24 atoms, 7×7×7 k-mesh, 13×13×13 k-mesh for the density of states): 44 s on 16 vCPUs (AMD EPYC)."]}}